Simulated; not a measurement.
{"formula": "Zn2FeAl3O8", "space_group": "R-3m", "property": "surface energy and band edges", "of": {"face": "(1 1 -2 0)", "terminations": ["0.5 O (out of 2 O), with 0.5 Al (out of 2 Al) at 0.13 Å, 0.5 O (out of 2 O) at 0.26 Å and Zn2FeAlO4 at 1.57 Å beneath it as cut", "1.5 O (out of 2 O), with 1.5 Al (out of 2 Al) at 0.13 Å, 1.5 O (out of 2 O) at 0.26 Å and Zn2FeAlO4 at 1.57 Å beneath it as cut"]}, "method": {"name": "r²SCAN+U (U = 2.5 eV on Fe) on a slab", "program": "dft"}, "notes": ["The cut isn't flat, but goes round some atoms.", "The cut breaks 12.6 Al–O (1.91 to 1.94 Å), 4.2 Fe–O (2.01 Å) and 4.2 Zn–O (1.95 Å) bonds per nm², for the two new faces together.", "The slab's two sides differ, so its energy and stress are their means, and any pair of numbers is in the order of the terminations.", "With a U, the d or f electrons at a face may have several states, and no other was sought.", "The slab is bare and stoichiometric. A learned potential (PET-OMat) chose its cut and starting positions, from which r²SCAN+U relaxed it, with its middle held.", "The remaining notes are on the crystal's structure and ground state.", "In our tests on oxides, the gap in r²SCAN with a U missed measured ones by 0.5 eV on average, and was about as often too wide as too narrow.", "r²SCAN+U can choose the wrong magnetic order, or give one to a crystal that really has none."], "caution": "Some of these results are doubtful; see the notes after them.", "values": {"mean_surface_energy_J_per_m2": null, "ionisation_energy_eV": null, "electron_affinity_eV": null}, "structure": {"cell": {"a": 5.745, "c": 14.334}, "sites": [["Zn", "6c", 0, 0, 0.3743], ["Fe", "3a", 0, 0, 0], ["Al", "9d", 0.5, 0, 0.5], ["O", "6c", 0, 0, 0.2364], ["O", "18h", 0.1516, 0.8484, 0.0927]], "relaxed_in": "r²SCAN+U (U = 2.5 eV on Fe)", "starting_structure": "a calculated one, made by putting other elements into a structure from the Materials Project or the Crystallography Open Database and relaxing it with the learned potential PET-OMat", "slab": {"atoms": 168, "thickness_A": 17.2, "surface_cell": {"a": 9.95, "b": 10.12, "gamma": 109.1}}}, "ground_state": {"method": "r²SCAN+U", "program": "dft", "energy_above_hull_meV_per_atom": 10, "magnetic_order": "antiferromagnetic"}, "notes_on_the_results": {"notes": ["The slab, or the cell that it's set against, may not have kept the crystal's state of spins and orbitals, since the slab has under a quarter of that cell's gap. So its figures are unreliable, and none is given as a value."], "on_the_method": {"known_error": "None applies, since it gives no value."}}, "run_times": {"this_property": ["The learned potential PET-OMat, first guess at the structure, which DFT may not use (28 atoms): 9 s on 4 vCPUs (Intel Xeon).", "The learned potential PET-OMat, screening and relaxations of candidate slabs, 8 runs: from 9 s (at most 96 atoms) to 9.1 min (at most 200 atoms, 8 faces) on 16 vCPUs, summing to 22 min.", "r²SCAN+U relaxation in a fixed cell, 5 runs (spin-polarised, cell with vacuum): from 53 s (84 atoms, 6 k-points, 5 steps) to 11 min (168 atoms, 9 k-points, 7 steps) on 16 vCPUs (AMD EPYC), summing to 29 min.", "r²SCAN+U relaxation in a fixed cell (224 atoms, 14 k-points, spin-polarised, cell with vacuum, 6 steps): 22 min on 32 vCPUs (AMD EPYC).", "r²SCAN+U single point, 21 runs (spin-polarised): from 9 s (28 atoms, 80 k-points) to 26 min (168 atoms, 40 k-points, cell with vacuum) on 16 vCPUs (AMD EPYC), summing to 1.9 h.", "r²SCAN+U single point (28 atoms, 54 k-points, spin-polarised): 29 s on 4 vCPUs (AMD EPYC).", "r²SCAN+U single point, 3 runs (224 atoms, 30 k-points, spin-polarised, cell with vacuum): 13 to 77 min each on 32 vCPUs, summing to 2.0 h.", "r²SCAN+U single point, 2 runs (28 atoms, spin-polarised): 30 s (48 k-points) and 5.2 min (140 k-points) on 4 vCPUs (AMD EPYC).", "r²SCAN+U single point (28 atoms, 810 k-points, spin-polarised): 12 s on one H100 GPU.", "r²SCAN+U single point (140 atoms, 30 k-points, spin-polarised, cell with vacuum): 19 min on 32 vCPUs (AMD EPYC).", "r²SCAN+U single point (140 atoms, 10 k-points, spin-polarised, cell with vacuum): 3.6 min on 16 vCPUs (AMD EPYC).", "r²SCAN+U single point with band energies, 3 runs (spin-polarised, cell with vacuum): from 3.5 min (140 atoms, 8 k-points, bands at 18 k-points) to 12 min (168 atoms, 9 k-points, bands at 14 k-points) on 16 vCPUs (AMD EPYC), summing to 25 min.", "r²SCAN+U single point with band energies (28 atoms, 32 k-points, bands at 1 k-point, spin-polarised): 18 s on 4 vCPUs (AMD EPYC).", "r²SCAN+U single point with band energies (224 atoms, 30 k-points, bands at 14 k-points, spin-polarised, cell with vacuum): 53 min on 32 vCPUs (Intel Xeon).", "HSE06 single point with band energies (28 atoms, 32 k-points, bands at 2 k-points, spin-polarised): 47 s on 16 vCPUs (AMD EPYC).", "HSE06 single point, 3 runs (spin-polarised, cell with vacuum): from 6.1 min (84 atoms, 6 k-points) to 13 min (112 atoms, 4 k-points) on 16 vCPUs (AMD EPYC), summing to 29 min.", "HSE06 single point (140 atoms, 8 k-points, spin-polarised, cell with vacuum): 35 min on 32 vCPUs (Intel Xeon).", "r²SCAN+U relaxation in a fixed cell, 2 runs (140 atoms, spin-polarised, cell with vacuum): 7.7 min (3 k-points, 7 steps) and 25 min (14 k-points, 6 steps) on 16 vCPUs (AMD EPYC).", "r²SCAN+U relaxation in a fixed cell (140 atoms, 3 k-points, spin-polarised, cell with vacuum, 8 steps): 8 s on one H100 GPU.", "Together these used 201 vCPU-hours and 20 s of an H100.", "These runs were for 8 cuts of its faces together."]}}